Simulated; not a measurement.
{"material": "amorphous Ge₄₇S₃₀Te₂₃", "nominal_atomic_percent": {"Ge": 47.0, "S": 30.0, "Te": 23.0}, "how_its_cells_were_made": "A learned potential (a NEP) cooled 6 melts of about 100 atoms (starting temperature 1200 K) at 0.7 K/ps, under 0.3 GPa, and another, PET-MAD, annealed them. VASP, in r²SCAN+rVV10 without spin, then relaxed each glass's atoms and volume at 0 K. The melts were cooled under a load, which was chosen to bring six trial glasses near their measured densities. So fast a quench leaves more disorder than a real glass has, and the composition may really crystallise or unmix.", "cell": "Number 5 of 6. One cell's values scatter about the glass's.", "atoms_in_the_cell": {"Ge": 47, "S": 30, "Te": 23}, "structure": {"method": "A learned potential's quench, last relaxed in r²SCAN+rVV10 by our DFT code.", "cubic_cell_side_angstrom": 13.966, "positions_angstrom": {"Ge": [[10.93, 9.03, 3.78], [6.43, 11.22, 7.09], [7.77, 3.53, 1.14], [8.67, 3.75, 7.85], [13.52, 10.32, 11.34], [3.04, 8.94, 7.29], [1.99, 5.75, 5.6], [6.24, 2.44, 4.04], [9.18, 1.91, 6.24], [8.44, 9.19, 0.17], [9.12, 2.6, 11.18], [11.76, 7.07, 12.49], [12.43, 6.95, 4.47], [10.59, 0.31, 0.65], [3.73, 4.36, 2.44], [3.96, 11.13, 6.65], [12.51, 13.69, 4.82], [0.75, 11.68, 8.29], [4.27, 7.25, 8.81], [2.36, 3.09, 9.25], [0.22, 3.64, 12.59], [4.41, 2.75, 0.71], [3.91, 10.98, 10.28], [9.59, 11.12, 5.12], [7.43, 0.26, 6.83], [3.29, 1.28, 13.0], [7.61, 7.19, 1.64], [1.43, 9.8, 3.98], [4.77, 12.62, 12.0], [13.13, 11.85, 6.38], [9.74, 6.78, 5.67], [5.37, 5.72, 10.83], [7.37, 10.2, 12.05], [13.18, 1.59, 1.27], [5.06, 7.27, 0.66], [11.11, 5.57, 1.26], [2.8, 7.98, 4.99], [10.22, 4.98, 11.32], [6.74, 7.58, 8.17], [12.21, 2.21, 9.92], [10.57, 9.31, 12.79], [9.92, 8.98, 9.14], [13.56, 8.12, 1.47], [10.93, 11.96, 1.79], [1.53, 5.39, 11.35], [5.46, 10.36, 2.88], [2.56, 7.71, 10.94]], "S": [[13.94, 7.4, 13.42], [1.19, 9.49, 8.49], [4.59, 9.53, 0.92], [8.51, 2.35, 4.12], [13.61, 9.9, 5.36], [10.52, 13.04, 3.92], [0.49, 3.38, 0.84], [5.97, 3.97, 13.64], [6.88, 12.29, 12.66], [8.85, 8.0, 3.93], [5.71, 4.59, 3.54], [8.9, 5.59, 0.34], [12.62, 0.31, 13.52], [12.0, 3.36, 12.09], [0.61, 4.66, 9.42], [3.16, 6.35, 1.64], [11.27, 8.11, 1.58], [10.3, 0.97, 10.16], [9.52, 10.49, 10.99], [0.62, 10.06, 1.89], [12.25, 10.81, 13.15], [11.16, 2.1, 2.01], [7.83, 9.44, 7.27], [5.9, 9.78, 10.37], [7.34, 12.44, 5.35], [4.44, 7.32, 12.28], [0.16, 6.62, 2.98], [13.47, 12.2, 10.09], [3.48, 4.14, 11.13], [4.85, 0.86, 11.45]], "Te": [[5.29, 1.68, 6.33], [2.88, 13.16, 7.97], [3.16, 12.89, 0.15], [13.63, 6.18, 6.67], [2.0, 9.98, 12.29], [1.16, 1.45, 11.47], [8.4, 1.37, 13.4], [11.01, 4.57, 8.74], [7.42, 5.55, 6.39], [1.96, 3.56, 4.18], [3.16, 11.79, 4.15], [8.25, 6.99, 10.3], [12.58, 8.12, 10.14], [5.34, 8.19, 4.57], [5.43, 0.81, 2.18], [7.05, 12.88, 9.0], [0.44, 0.15, 3.09], [10.84, 4.91, 3.96], [7.01, 2.78, 9.59], [10.82, 11.68, 7.51], [3.8, 5.1, 7.34], [8.36, 11.22, 1.81], [11.81, 1.79, 6.26]]}}, "density": {"method": "The volume that VASP's r²SCAN+rVV10 gave after the learned potential's quench.", "known_error": "It was about 4% under the measured density in 32 chalcogenide glasses and films.", "g_per_cm3": 4.46}, "thermal_conductivity": {"method": "Calculated by the harmonic theory of Allen and Feldman, in r²SCAN+rVV10 without spin, by our plane-wave PAW DFT code. That relaxed the cell's atoms again at its volume, to 0.003 eV/Å, and found its force constants by perturbation theory, at 300 eV and Γ. They were interpolated to 4×4×4 wavevectors, with the long-ranged forces of the Born charges. A mode's diffusivity sums its couplings to the others by the heat flux, and we gave that sum's delta function a Gaussian's standard deviation of 0.45 meV, which is four spacings of the lower half of the modes. The modes have Bose–Einstein statistics, and the structure is frozen at every temperature. Anharmonicity, the long free paths of sound waves, any electrons' heat and a film's interfaces are left out.", "known_error": "It usually reads low, and it failed its check on changes. For about 35 chalcogenide glasses and films at room temperature, it gave a median of about 0.75 of the measured value, and 0.6 to 1.15 for eight in ten. Most bulk selenides read about 0.7, as did Ge₂Sb₂Te₅, the best-measured film, while one laboratory's films and two Te-rich glasses mostly read high. It followed the changes among bulk Ge–Ga–Se glasses, but among like tellurides it did worse than assuming none. Other temperatures are unchecked, and many such glasses soften or crystallise below 600 K.", "at_300_k_w_per_m_k": 0.19, "along_x_y_and_z_at_300_k_w_per_m_k": [0.2, 0.175, 0.195], "by_temperature_w_per_m_k": {"100 K": 0.167, "150 K": 0.18, "200 K": 0.185, "250 K": 0.188, "300 K": 0.19, "400 K": 0.192, "500 K": 0.193, "600 K": 0.193}}, "dielectric_response": {"method": "Perturbation theory in r²SCAN+rVV10 by our DFT code, on one shifted k-point, with the ions' part from the harmonic modes at Γ. One soft mode can dominate that part in a cell.", "known_error": "These weren't checked against measurements, and defect levels in a quenched cell's gap can inflate them. In 99 chalcogenide cells the electronic constant was a median 6% above that of a method in VASP, and the static one 9%. In this cell, the program warned that the k-points may be too few for this response.", "electronic_dielectric_constant": 12.1, "static_dielectric_constant": 20.3, "mean_born_charges_e": {"Ge": 2.07, "S": -2.15, "Te": -1.42}}, "run_times": ["r²SCAN+rVV10 relaxation, perturbation theory with a field and Allen–Feldman sums in our DFT code (100 atoms): 694 s on 16 vCPUs (AMD EPYC)."]}